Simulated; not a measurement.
{"formula": "Pd7SnSb2Te2", "space_group": "I4/mmm", "property": "optical response and colour of a metal", "method": {"name": "r²SCAN", "program": "dft", "known_error": "In our tests on 21 metals, its reflectance near 633 nm missed the measured one by 4 percentage points in the median, but by 19 to 28 in copper, TiN and AuAl₂, and in an earlier test by 38 in VN."}, "notes": ["The spectrum is that of independent particles, without local fields or spin–orbit coupling. The free electrons' damping isn't calculated, but taken as 0.1 eV. The transitions between bands are smeared by 0.1 eV, and their lifetimes, which would smooth peaks and dips, are left out.", "A reflectance is a flat surface's at normal incidence, and the colour is that of its mirror reflection in daylight. They and ε are means over polarisations. The film is free-standing and has that mean ε, and the sunlight is AM1.5G. The sphere is far smaller than the wavelength, and a value for a range is a mean over photon energy.", "The lowest plasmon is taken as the first energy at which ε₁ rises through zero with an ε₂ under 2, or under 5 if that zero is sharp. The strongest peak of energy loss can lie far higher. Over 8 eV ε₁ often grazes zero, so the plasmon can be many eV wide, and another zero could have counted. Its energy hasn't been tested against measurement."], "structure": {"cell": {"a": 3.984, "c": 31.144}, "sites": [["Pd", "2a", 0, 0, 0], ["Pd", "4e", 0, 0, 0.2034], ["Pd", "8g", 0, 0.5, 0.0652], ["Sn", "2b", 0, 0, 0.5], ["Sb", "4e", 0, 0, 0.1199], ["Te", "4e", 0, 0, 0.2899]], "relaxed_in": "r²SCAN", "starting_structure": "a calculated one from the Alexandria database"}, "values": {"unscreened_plasma_energy_of_free_electrons_eV": 4.51, "least_unscreened_plasma_energy_over_polarisations_eV": 1.71, "polarisation_of_plasmon_and_onset": "across c", "lowest_plasmon_eV": 14.94, "interband_onset_eV": null, "reflectance_percent": {"450 nm": 60, "550 nm": 70, "633 nm": 71, "650 nm": 70}, "permittivity_at_633_nm": {"ε1": -15, "ε2": 21}, "interband_ε2": {"0.5 eV": 41, "0.75 eV": 51, "1 eV": 56, "1.25 eV": 41, "1.5 eV": 33, "2 eV": 19, "3 eV": 8.1, "5 eV": 5.6}, "plasmonic_quality_−ε1/ε2_at_633_nm": 0.7, "colour_CIELAB": {"L*": 87, "a*": -1, "b*": 8, "C*": 8}, "sunlight_absorbed_by_an_opaque_piece_percent": 32, "daylight_through_a_10_nm_film_percent": 26, "width_of_hyperbolic_range_eV": 0.24, "absorption_of_a_small_sphere_in_water_um2_per_um3": {"400 to 700 nm": 20, "700 to 1350 nm": 3.5}, "mean_interband_ε2_from_800_to_2500_nm": 45}, "ground_state": {"method": "r²SCAN", "program": "dft", "energy_above_hull_meV_per_atom": 36, "magnetic_order": "none"}, "notes_on_the_results": {"notes": ["The free electrons' plasma energy is 4.51 eV (5.4 across c and 1.7 along c). The plasmon is given for light polarised across c, where the crystal conducts best. That polarisation's ε₁ first rises through zero at 6.90 eV, but with an ε₂ of 2.9 that is too damped to count as a plasmon. With such a loss a zero counts only if its width is under a fifth of its energy, and this one's width is 2.08 eV. The lowest zero that is sharp, or has little loss, is the plasmon at 14.94 eV.", "Up to 8 eV, the mean ε₂ of the transitions between bands has a local peak of 58 at 0.9 eV. For light polarised across c, the ε₂ of the transitions between bands is already over 1 at 0.3 eV, the lowest energy that is looked at, so no onset is given. A clear window, in which it stays under 1 just above the plasmon, is looked for only where the plasmon lies under 5 eV.", "At 633 nm, by axis, ε is −18 + 19i across c and −7.2 + 25i along c. Depending on the polarisation, it reflects 74% across c and 63% along c, a contrast of 12 points by the unrounded values.", "The absorption of a small sphere of it in water has no strong, clear peak between 0.5 and 5 eV, but rises to 77 μm² per μm³ by 5 eV. The sphere's plasmon needs ε₁ near −3.5 and a small ε₂.", "From 0.35 eV to 0.59 eV the crystal is hyperbolic: ε₁ is negative for one polarisation and positive for another, and in both larger in size than ε₂. The loss matters least at 0.44 eV, where ε is −128 + 86i across c and 44 + 30i along c. Its lower end is set by the positive ε₁, and just beyond it ε is 36 + 37i along c. Its upper end is set by the negative ε₁, and just beyond it ε is −56 + 56i across c."]}, "run_times": {"this_property": ["r²SCAN single point with independent-particle optics (12 atoms, 256 k-points, 128-point k-mesh for the optics, 212 bands, k·p interpolation between the k-points): 3.5 min on 4 vCPUs (Intel Xeon)."]}}